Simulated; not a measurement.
{"formula": "KMn(SO4)2", "space_group": "P-1", "property": "band gap", "method": {"name": "HSE06, without phonons or spin–orbit coupling", "program": "dft", "known_error": "In our tests on 44 magnetic insulators of 3d metals, HSE06 missed the measured gap, mostly an edge of absorption, by 0.7 eV on average, and was usually too wide."}, "notes": ["The least direct gap is taken within one spin.", "HSE06's band edges were sought on its k-mesh, at points where the ground state's bands lie at or near their edges, and where its own levels pointed to a narrower gap. So a place that symmetry doesn't fix is usually taken from those bands, and is only rough.", "Excitations within a partly filled d shell can absorb light far below this gap.", "Coordinates of k are in the reciprocal axes of the conventional cell.", "The remaining notes are on the crystal's structure and ground state.", "r²SCAN+U can choose the wrong magnetic order, or give one to a crystal that really has none."], "caution": "The crystal's structure or ground state is in some doubt; see the notes after the results.", "values": {"band_gap_eV": 2.81, "gap_type": "indirect", "valence_top_at": "zone-boundary point k = (0.5, 0.5, 0.5)", "conduction_bottom_at": "near k = (0, 0.29, 0.29)", "least_direct_gap_eV": 3.01, "least_direct_gap_at": "near k = (0.2, 0.42, 0.35)", "sizes_of_the_largest_moments_within_atomic_spheres_μB": {"Mn": 3.36}}, "structure": {"cell": {"a": 4.678, "b": 4.873, "c": 7.896, "alpha": 82.94, "beta": 85.67, "gamma": 66.69}, "sites": [["K", "1a", 0, 0, 0], ["Mn", "1b", 0, 0, 0.5], ["S", "2i", 0.3803, 0.3698, 0.2969], ["O", "2i", 0.2372, 0.2434, 0.4448], ["O", "2i", 0.2701, 0.7895, 0.6884], ["O", "2i", 0.293, 0.6895, 0.3155], ["O", "2i", 0.3008, 0.3228, 0.1324]], "relaxed_in": "r²SCAN+U (U = 1.7 eV on Mn)", "starting_structure": "a calculated one from the Open Quantum Materials Database"}, "ground_state": {"method": "r²SCAN+U", "program": "dft", "energy_above_hull_meV_per_atom": 0, "band_gap_eV": 1.28, "magnetic_order": "ferromagnetic", "kind_of_order_is_decided_in_this_method": false}, "notes_on_the_results": {"notes": ["Both edges belong to the majority spin.", "The remaining notes are on the crystal's structure and ground state.", "The magnetic order is undecided, since the lowest states are too close to rank with confidence."]}, "run_times": {"this_property": ["HSE06 single point with band energies (12 atoms, 48 k-points, bands at 6 k-points, spin-polarised): 41 s on 16 vCPUs (Intel Xeon)."]}}